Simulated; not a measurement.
{"material": "Ba₀.₅Sr₀.₅ZrO₃/Ba₀.₅Sr₀.₅HfO₃ on BaSnO₃(001)", "family": "junctions of perovskite oxides", "design": {"substrate": "BaSnO3", "face": "001", "first": "Ba0.5Sr0.5ZrO3", "second": "Ba0.5Sr0.5HfO3"}, "junction": "Ba₀.₅Sr₀.₅ZrO₃/Ba₀.₅Sr₀.₅HfO₃ on BaSnO₃(001)", "structure": "perovskite", "substrate": "BaSnO₃", "face": "(001)", "method": {"program": "dft", "version": "0.2.0 for most permittivities and relaxations of superlattices", "settings": "PAW at 520 eV. Each layer is relaxed in r²SCAN as a strained bulk crystal. Its band edges are those of a dielectric-dependent hybrid, which is PBE0 with its share of exact exchange set once to the inverse of the layer's electronic permittivity in r²SCAN. r²SCAN adds the shifts from a finer k-mesh and from spin–orbit coupling. The potentials at the atoms of an r²SCAN superlattice line up the two layers, whose middles are held while the interfaces relax, and the barriers are the mean of its two interfaces'."}, "check_against_measurements": {"summary": "The barrier for holes was compared with five measured junctions (Schafranek et al., 2011; Treske et al., 2015; Baniecki et al., 2017; Kim et al., 2019; Hoffmann et al., 2026), which are too few for a verdict. Two of the five are photoemission values that their authors think 0.3 and 0.4 eV too small, and two more junctions were left out since laboratories disagree. Its mean error was 0.58 eV in a value, more than the measured values' mean size of 0.34 eV, and 0.43 eV in a change between two junctions, which beats predicting no change (0.73 eV) only through one of the five. Two barriers calculated as 1.1 eV were measured as 0.16 and 0.30 eV, and one calculated as −0.54 eV as 0.15 eV. HSE06, which hadn't been chosen beforehand, did better on the same five, with 0.37 eV in a value and 0.16 eV in a change. The barrier for electrons did worse than predicting no change, with a mean error of 1.2 eV on six junctions, whose values were derived from valence offsets and gaps, or from tunnelling fits that their authors call underestimates (Kim et al., 2017 and 2019; Cho et al., 2021). Alloys and the gaps are unchecked.", "properties": {"barrier for holes": {"bar": "missed, with too few cases, an error in a change of 0.43 eV, against a bar of 0.35 and 0.73 for predicting no change, and an error in a value of 0.58 eV, against a bar of 0.17", "least_change_taken_as_resolved": "0.75 eV"}}, "failed": {"barrier for electrons": "an error in a change of 0.83 eV, against a bar of 0.13 and 0.27 for predicting no change"}}, "warnings": "An alloy is one small ordered cell, the interfaces are undoped, and the atoms don't vibrate. Whether a layer could be grown, or would relax its strain, separate or take another structure, is untested. Each bulk layer keeps a centre of inversion, so a ferroelectric is calculated unpolarised. The superlattice's free planes can polarise. In five junctions with a titanate, barring their moves in the plane changed the r²SCAN line-up by up to 0.05 eV. Relaxed in the DFT code's r²SCAN, eleven alloys' lattice constants lay from 0.1% below to 0.8% above the interpolated ones, so an alloy's strains can be out by that much. Two B cations in equal amounts are in rock-salt order, whose gap may be far from a random alloy's. The layers share an AO plane at one interface and a BO₂ plane at the other, and the barriers are the mean of the two. Those planes leave no charge even where the cations' valences differ, so any electron gas is left out.", "definitions": "The barrier for electrons is the second layer's conduction edge less the first's, and that for holes is the first's valence edge less the second's. Of the four methods, the last is the result, and the only one that the check against measurements speaks of. The substrate only sets the lattice in the plane. Strain is positive under tension, against a lattice that in an alloy is interpolated linearly between calculated ones.", "barriers_from_the_first_layer_into_the_second_eV": {"r²SCAN": {"electrons": 0.476, "holes": -0.014}, "HSE06": {"electrons": 0.509, "holes": -0.022}, "dielectric-dependent hybrid": {"electrons": 0.535, "holes": 0.024}, "that hybrid with spin–orbit coupling": {"electrons": 0.481, "holes": 0.027}}, "calculated_alignment": "between straddling and staggered, as one barrier is under 0.1 eV", "layers": [{"material": "Ba₀.₅Sr₀.₅ZrO₃", "is_an_ordered_model_of_an_alloy": true, "strains_along_the_cell_vectors_in_the_plane_percent": [-0.65, -0.65], "principal_strains_in_the_plane_percent": [-0.65, -0.65], "strain_along_the_growth_percent": 0.55, "mean_bonds_A": {"Zr–O": 2.097}, "mean_B_O_B_angles_degrees": {"in the plane": 163.3, "across the plane": 163.2}, "electronic_permittivity_r2scan": 4.37, "share_of_exact_exchange": 0.229, "orbitals_of_the_edges_r2scan": {"valence": {"O 2p": 0.996}, "conduction": {"O 2p": 0.02, "Zr 4d": 0.98}}, "gap_eV": {"r²SCAN": 3.956, "HSE06": 4.936, "dielectric-dependent hybrid": 5.498, "that hybrid with spin–orbit coupling": 5.492}, "structure_before_relaxing_A": {"symbols": ["O", "O", "O", "O", "O", "O", "O", "O", "O", "O", "O", "O", "Zr", "Zr", "Zr", "Zr", "Ba", "Sr", "Ba", "Sr"], "cell": [[5.842, 0.0, 0.0], [0.0, 5.842, 0.0], [0.0, 0.0, 8.347409]], "positions": [[1.31445, 1.60655, -0.2087], [4.23545, 1.31445, 0.2087], [1.60655, 4.52755, -0.2087], [4.52755, 4.23545, 0.2087], [0.29208, 0.0, 2.086852], [2.62892, 2.921, 2.086852], [1.31445, 1.60655, 4.382404], [4.23545, 1.31445, 3.965005], [1.60655, 4.52755, 4.382404], [4.52755, 4.23545, 3.965005], [-0.29208, 0.0, 6.260557], [3.21308, 2.921, 6.260557], [0.0, 0.0, 0.0], [2.921, 2.921, 0.0], [0.0, 0.0, 4.173705], [2.921, 2.921, 4.173705], [2.921, 0.0, 2.086852], [0.0, 2.921, 2.086852], [2.921, 0.0, 6.260557], [0.0, 2.921, 6.260557]]}, "structure_after_relaxing_A": {"symbols": ["O", "O", "O", "O", "O", "O", "O", "O", "O", "O", "O", "O", "Zr", "Zr", "Zr", "Zr", "Ba", "Sr", "Ba", "Sr"], "cell": [[5.842, 0.0, 0.0], [0.0, 5.842, 0.0], [0.0, 0.0, 8.360478]], "positions": [[1.281637, 1.63939, 8.058569], [4.231716, 1.310703, 0.003752], [1.610284, 4.531297, 8.356727], [4.560363, 4.20261, 0.301909], [0.170256, 0.256972, 2.09012], [2.659757, 2.75553, 2.09012], [1.281637, 1.63939, 4.482149], [4.231716, 1.310703, 4.176487], [1.610284, 4.531297, 4.183991], [4.560363, 4.20261, 3.87833], [5.671744, -0.256972, 6.270359], [3.182243, 3.08647, 6.270359], [-0.0, -0.0, -0.0], [2.921, 2.921, -0.0], [-0.0, -0.0, 4.180239], [2.921, 2.921, 4.180239], [2.962785, -0.042916, 2.09012], [0.050832, 2.867333, 2.09012], [2.879215, 0.042916, 6.270359], [-0.050832, 2.974667, 6.270359]]}}, {"material": "Ba₀.₅Sr₀.₅HfO₃", "is_an_ordered_model_of_an_alloy": true, "strains_along_the_cell_vectors_in_the_plane_percent": [-0.03, -0.03], "principal_strains_in_the_plane_percent": [-0.03, -0.03], "strain_along_the_growth_percent": 0.08, "mean_bonds_A": {"Hf–O": 2.082}, "mean_B_O_B_angles_degrees": {"in the plane": 167.5, "across the plane": 164.3}, "electronic_permittivity_r2scan": 4.21, "share_of_exact_exchange": 0.237, "orbitals_of_the_edges_r2scan": {"valence": {"O 2p": 0.997}, "conduction": {"O 2p": 0.016, "Hf 5d": 0.983}}, "gap_eV": {"r²SCAN": 4.417, "HSE06": 5.423, "dielectric-dependent hybrid": 6.057, "that hybrid with spin–orbit coupling": 6.001}, "structure_before_relaxing_A": {"symbols": ["O", "O", "O", "O", "O", "O", "O", "O", "O", "O", "O", "O", "Hf", "Hf", "Hf", "Hf", "Ba", "Sr", "Ba", "Sr"], "cell": [[5.842, 0.0, 0.0], [0.0, 5.842, 0.0], [0.0, 0.0, 8.265697]], "positions": [[1.31445, 1.60655, -0.206659], [4.23545, 1.31445, 0.206659], [1.60655, 4.52755, -0.206659], [4.52755, 4.23545, 0.206659], [0.292077, 0.0, 2.066424], [2.628923, 2.921, 2.066424], [1.31445, 1.60655, 4.339508], [4.23545, 1.31445, 3.92619], [1.60655, 4.52755, 4.339508], [4.52755, 4.23545, 3.92619], [-0.292077, 0.0, 6.199273], [3.213077, 2.921, 6.199273], [0.0, 0.0, 0.0], [2.921, 2.921, 0.0], [0.0, 0.0, 4.132849], [2.921, 2.921, 4.132849], [2.921, 0.0, 2.066424], [0.0, 2.921, 2.066424], [2.921, 0.0, 6.199273], [0.0, 2.921, 6.199273]]}, "structure_after_relaxing_A": {"symbols": ["O", "O", "O", "O", "O", "O", "O", "O", "O", "O", "O", "O", "Hf", "Hf", "Hf", "Hf", "Ba", "Sr", "Ba", "Sr"], "cell": [[5.842, 0.0, 0.0], [0.0, 5.842, 0.0], [0.0, 0.0, 8.270859]], "positions": [[1.337206, 1.583802, 7.99676], [4.291585, 1.370585, 0.001467], [1.550415, 4.471415, 8.269392], [4.504794, 4.258198, 0.2741], [0.160737, 0.234416, 2.067715], [2.68478, 2.762087, 2.067715], [1.337206, 1.583802, 4.409529], [4.291585, 1.370585, 4.133962], [1.550415, 4.471415, 4.136897], [4.504794, 4.258198, 3.86133], [5.681263, -0.234416, 6.203144], [3.15722, 3.079913, 6.203144], [0.0, -0.0, -0.0], [2.921, 2.921, -0.0], [0.0, -0.0, 4.13543], [2.921, 2.921, 4.13543], [2.948728, -0.027912, 2.067715], [0.038755, 2.88134, 2.067715], [2.893272, 0.027912, 6.203144], [-0.038755, 2.96066, 6.203144]]}}], "superlattice": {"thicknesses_A": {"Ba₀.₅Sr₀.₅HfO₃": 22.7, "Ba₀.₅Sr₀.₅ZrO₃": 27.2}, "atoms_held": [1, 3, 6, 8, 11, 14, 17, 20, 23, 26, 29, 31, 34, 36, 39, 42, 45, 48, 51, 53, 56, 59, 63, 66, 70, 73, 76, 79, 82, 85, 89, 92, 95, 98, 102, 105, 108, 111, 115, 118], "structure_before_relaxing_A": {"symbols": ["O", "O", "O", "O", "O", "O", "O", "O", "O", "O", "O", "O", "O", "O", "O", "O", "O", "O", "O", "O", "O", "O", "O", "O", "O", "O", "O", "O", "O", "O", "O", "O", "O", "Hf", "Hf", "Hf", "Hf", "Hf", "Hf", "Hf", "Hf", "Hf", "Hf", "Hf", "Ba", "Ba", "Ba", "Sr", "Sr", "Sr", "Ba", "Ba", "Sr", "Sr", "Sr", "O", "O", "O", "O", "O", "O", "O", "O", "O", "O", "O", "O", "O", "O", "O", "O", "O", "O", "O", "O", "O", "O", "O", "O", "O", "O", "O", "O", "O", "O", "O", "O", "O", "O", "O", "O", "O", "O", "O", "Zr", "Zr", "Zr", "Zr", "Zr", "Zr", "Zr", "Zr", "Zr", "Zr", "Zr", "Zr", "Zr", "Ba", "Ba", "Ba", "Sr", "Sr", "Sr", "Ba", "Ba", "Ba", "Ba", "Sr", "Sr", "Sr"], "cell": [[5.842, 0.0, 0.0], [0.0, 5.842, 0.0], [0.0, 0.0, 49.916416]], "positions": [[1.337206, 1.583802, 49.642317], [1.337206, 1.583802, 7.99676], [1.337206, 1.583802, 16.267619], [4.291585, 1.370585, 8.272326], [4.291585, 1.370585, 16.543185], [1.550415, 4.471415, 49.914949], [1.550415, 4.471415, 8.269392], [1.550415, 4.471415, 16.540251], [4.504794, 4.258198, 8.544959], [4.504794, 4.258198, 16.815818], [0.160737, 0.234416, 2.067715], [0.160737, 0.234416, 10.338574], [0.160737, 0.234416, 18.609433], [2.68478, 2.762087, 2.067715], [2.68478, 2.762087, 10.338574], [2.68478, 2.762087, 18.609433], [1.337206, 1.583802, 4.409529], [1.337206, 1.583802, 12.680388], [1.337206, 1.583802, 20.951247], [4.291585, 1.370585, 4.133962], [4.291585, 1.370585, 12.404821], [4.291585, 1.370585, 20.67568], [1.550415, 4.471415, 4.136897], [1.550415, 4.471415, 12.407756], [1.550415, 4.471415, 20.678615], [4.504794, 4.258198, 3.86133], [4.504794, 4.258198, 12.132189], [4.504794, 4.258198, 20.403048], [5.681263, 5.607584, 6.203144], [5.681263, 5.607584, 14.474003], [3.15722, 3.079913, 6.203144], [3.15722, 3.079913, 14.474003], [3.15722, 3.079913, 22.744862], [-0.0, -0.0, -0.0], [-0.0, -0.0, 8.270859], [-0.0, -0.0, 16.541718], [2.921, 2.921, 8.270859], [2.921, 2.921, 16.541718], [-0.0, -0.0, 4.13543], [-0.0, -0.0, 12.406289], [-0.0, -0.0, 20.677148], [2.921, 2.921, 4.13543], [2.921, 2.921, 12.406289], [2.921, 2.921, 20.677148], [2.948728, 5.814088, 2.067715], [2.948728, 5.814088, 10.338574], [2.948728, 5.814088, 18.609433], [0.038755, 2.88134, 2.067715], [0.038755, 2.88134, 10.338574], [0.038755, 2.88134, 18.609433], [2.893272, 0.027912, 6.203144], [2.893272, 0.027912, 14.474003], [5.803245, 2.96066, 6.203144], [5.803245, 2.96066, 14.474003], [5.803245, 2.96066, 22.744862], [1.281637, 1.63939, 24.533072], [1.281637, 1.63939, 32.89355], [1.281637, 1.63939, 41.254028], [4.231716, 1.310703, 24.838733], [4.231716, 1.310703, 33.199211], [4.231716, 1.310703, 41.559689], [4.231716, 1.310703, 0.003752], [1.610284, 4.531297, 24.83123], [1.610284, 4.531297, 33.191708], [1.610284, 4.531297, 41.552186], [4.560363, 4.20261, 25.13689], [4.560363, 4.20261, 33.497368], [4.560363, 4.20261, 41.857846], [4.560363, 4.20261, 0.301909], [0.170256, 0.256972, 26.925101], [0.170256, 0.256972, 35.285579], [0.170256, 0.256972, 43.646057], [2.659757, 2.75553, 26.925101], [2.659757, 2.75553, 35.285579], [2.659757, 2.75553, 43.646057], [1.281637, 1.63939, 29.31713], [1.281637, 1.63939, 37.677608], [1.281637, 1.63939, 46.038086], [4.231716, 1.310703, 29.011468], [4.231716, 1.310703, 37.371946], [4.231716, 1.310703, 45.732424], [1.610284, 4.531297, 29.018972], [1.610284, 4.531297, 37.37945], [1.610284, 4.531297, 45.739928], [4.560363, 4.20261, 28.713311], [4.560363, 4.20261, 37.073789], [4.560363, 4.20261, 45.434267], [5.671744, 5.585028, 22.744862], [5.671744, 5.585028, 31.10534], [5.671744, 5.585028, 39.465818], [5.671744, 5.585028, 47.826296], [3.182243, 3.08647, 31.10534], [3.182243, 3.08647, 39.465818], [3.182243, 3.08647, 47.826296], [0.0, -0.0, 24.834981], [0.0, -0.0, 33.195459], [0.0, -0.0, 41.555937], [2.921, 2.921, 24.834981], [2.921, 2.921, 33.195459], [2.921, 2.921, 41.555937], [2.921, 2.921, -0.0], [0.0, -0.0, 29.01522], [0.0, -0.0, 37.375698], [0.0, -0.0, 45.736176], [2.921, 2.921, 29.01522], [2.921, 2.921, 37.375698], [2.921, 2.921, 45.736176], [2.962785, 5.799084, 26.925101], [2.962785, 5.799084, 35.285579], [2.962785, 5.799084, 43.646057], [0.050832, 2.867333, 26.925101], [0.050832, 2.867333, 35.285579], [0.050832, 2.867333, 43.646057], [2.879215, 0.042916, 22.744862], [2.879215, 0.042916, 31.10534], [2.879215, 0.042916, 39.465818], [2.879215, 0.042916, 47.826296], [5.791168, 2.974667, 31.10534], [5.791168, 2.974667, 39.465818], [5.791168, 2.974667, 47.826296]]}, "structure_after_relaxing_A": {"symbols": ["O", "O", "O", "O", "O", "O", "O", "O", "O", "O", "O", "O", "O", "O", "O", "O", "O", "O", "O", "O", "O", "O", "O", "O", "O", "O", "O", "O", "O", "O", "O", "O", "O", "Hf", "Hf", "Hf", "Hf", "Hf", "Hf", "Hf", "Hf", "Hf", "Hf", "Hf", "Ba", "Ba", "Ba", "Sr", "Sr", "Sr", "Ba", "Ba", "Sr", "Sr", "Sr", "O", "O", "O", "O", "O", "O", "O", "O", "O", "O", "O", "O", "O", "O", "O", "O", "O", "O", "O", "O", "O", "O", "O", "O", "O", "O", "O", "O", "O", "O", "O", "O", "O", "O", "O", "O", "O", "O", "O", "Zr", "Zr", "Zr", "Zr", "Zr", "Zr", "Zr", "Zr", "Zr", "Zr", "Zr", "Zr", "Zr", "Ba", "Ba", "Ba", "Sr", "Sr", "Sr", "Ba", "Ba", "Ba", "Ba", "Sr", "Sr", "Sr"], "cell": [[5.842, 0.0, 0.0], [0.0, 5.842, 0.0], [0.0, 0.0, 49.916416]], "positions": [[1.299427, 1.605827, 49.617351], [1.337206, 1.583802, 7.99676], [1.333968, 1.586892, 16.267099], [4.291585, 1.370585, 8.272326], [4.288409, 1.368302, 16.54469], [1.573514, 4.505582, 49.895444], [1.550415, 4.471415, 8.269392], [1.552523, 4.474417, 16.540638], [4.504794, 4.258198, 8.544959], [4.506417, 4.256482, 16.815768], [0.164434, 0.234014, 2.060617], [0.160737, 0.234416, 10.338574], [0.16297, 0.234265, 18.609628], [2.673092, 2.759043, 2.071607], [2.68478, 2.762087, 10.338574], [2.683433, 2.761407, 18.609505], [1.34587, 1.575008, 4.413539], [1.337206, 1.583802, 12.680388], [1.352166, 1.568415, 20.953018], [4.301956, 1.381767, 4.128651], [4.291585, 1.370585, 12.404821], [4.307352, 1.386172, 20.674997], [1.538922, 4.461221, 4.137401], [1.550415, 4.471415, 12.407756], [1.533403, 4.454201, 20.680644], [4.494186, 4.269065, 3.860433], [4.504794, 4.258198, 12.132189], [4.491204, 4.271381, 20.395709], [5.679953, 5.609452, 6.201506], [5.681263, 5.607584, 14.474003], [3.158457, 3.080773, 6.203577], [3.15722, 3.079913, 14.474003], [3.169945, 3.08269, 22.745707], [-0.00288, 0.003928, -0.012068], [0.0, 0.0, 8.270859], [-0.000488, 0.000413, 16.542184], [2.921, 2.921, 8.270859], [2.920475, 2.921519, 16.54224], [0.00058, 0.001759, 4.13242], [0.0, 0.0, 12.406289], [-0.00139, -0.000312, 20.677458], [2.92067, 2.921708, 4.13712], [2.921, 2.921, 12.406289], [2.92191, 2.922491, 20.677637], [2.951213, 5.814388, 2.06488], [2.948728, 5.814088, 10.338574], [2.946267, 5.816564, 18.612183], [0.042944, 2.886151, 2.078545], [0.038755, 2.88134, 10.338574], [0.037927, 2.88227, 18.609858], [2.894607, 0.027277, 6.2012], [2.893272, 0.027912, 14.474003], [5.804265, 2.960282, 6.202894], [5.803245, 2.96066, 14.474003], [5.799641, 2.967089, 22.726854], [1.273144, 1.647575, 24.5355], [1.281637, 1.63939, 32.89355], [1.282673, 1.638769, 41.253372], [4.222092, 1.299068, 24.837152], [4.231716, 1.310703, 33.199211], [4.232794, 1.312324, 41.560608], [4.261777, 1.331386, -0.006949], [1.620727, 4.539657, 24.832605], [1.610284, 4.531297, 33.191708], [1.609448, 4.531062, 41.549549], [4.568694, 4.194073, 25.127813], [4.560363, 4.20261, 33.497368], [4.559598, 4.204047, 41.858579], [4.538886, 4.233555, 0.279083], [0.168805, 0.256062, 26.924809], [0.170256, 0.256972, 35.285579], [0.172127, 0.255971, 43.647277], [2.662615, 2.754901, 26.925056], [2.659757, 2.75553, 35.285579], [2.657434, 2.758797, 43.644497], [1.284233, 1.636876, 29.315991], [1.281637, 1.63939, 37.677608], [1.276158, 1.644077, 46.038291], [4.234035, 1.310659, 29.013793], [4.231716, 1.310703, 37.371946], [4.225569, 1.306173, 45.726936], [1.610167, 4.528845, 29.01906], [1.610284, 4.531297, 37.37945], [1.611866, 4.535049, 45.742964], [4.561075, 4.20205, 28.712305], [4.560363, 4.20261, 37.073789], [4.561438, 4.201958, 45.438545], [5.676432, 5.596878, 22.745589], [5.67257, 5.584148, 31.105291], [5.671744, 5.585028, 39.465818], [5.669357, 5.59288, 47.830853], [3.182627, 3.086662, 31.105338], [3.182243, 3.08647, 39.465818], [3.180057, 3.078845, 47.81957], [0.002637, -0.000432, 24.834997], [0.0, 0.0, 33.195459], [0.000388, 0.00053, 41.55649], [2.922339, 2.918484, 24.834924], [2.921, 2.921, 33.195459], [2.920871, 2.921734, 41.555146], [2.920659, 2.925053, -0.012196], [0.001006, -0.001126, 29.01571], [0.0, 0.0, 37.375698], [-0.000649, 0.001687, 45.739252], [2.922456, 2.920025, 29.015684], [2.921, 2.921, 37.375698], [2.920024, 2.920878, 45.733479], [2.964862, 5.797612, 26.927338], [2.962785, 5.799084, 35.285579], [2.962728, 5.799467, 43.644363], [0.053513, 2.865806, 26.923645], [0.050832, 2.867333, 35.285579], [0.050059, 2.868185, 43.64797], [2.888594, 0.033226, 22.745689], [2.879781, 0.042259, 31.106023], [2.879215, 0.042916, 39.465818], [2.881687, 0.041839, 47.823812], [5.792088, 2.973583, 31.104718], [5.791168, 2.974667, 39.465818], [5.794676, 2.976479, 47.836761]]}}, "run_times": ["r²SCAN relaxation of a strained layer in the DFT code, 4 runs (20 atoms): 56 to 151 s each on 16 vCPUs (AMD EPYC, Intel Xeon).", "r²SCAN bands and permittivity of a strained layer in the DFT code, 2 runs (20 atoms): 92 to 109 s each on 16 vCPUs (AMD EPYC).", "r²SCAN, HSE06, dielectric-dependent hybrid and spin–orbit levels of a strained layer in the DFT code, 2 runs (20 atoms): 221 to 243 s each on 16 vCPUs (AMD EPYC, Intel Xeon).", "r²SCAN relaxation of the superlattice (120 atoms): 301 s on 16 vCPUs (Intel Xeon)."]}